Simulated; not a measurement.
{"formula": "Ba2BiGeS5", "space_group": "Cmc2_1", "property": "band gap", "method": {"name": "HSE06, without phonons or spin–orbit coupling, but for the values that name the coupling", "program": "dft", "known_error": "In our tests HSE06 closed several narrow gaps, of up to 0.3 eV, and an optical one of 0.75 eV. A zero can also be false where the real crystal has a lower symmetry."}, "notes": ["The calculation keeps the crystal's symmetry, so it could miss a gap that needs orbitals or charges to order, or atoms to pair."], "values": {"band_gap_eV": 0.0, "band_gap_with_spin_orbit_eV": 0.0}, "structure": {"cell": {"a": 4.358, "b": 17.699, "c": 12.523}, "sites": [["Ba", "4a", 0, 0.114, 0], ["Ba", "4a", 0, 0.1283, 0.3595], ["Bi", "4a", 0, 0.2041, 0.6561], ["Ge", "4a", 0, 0.4518, 0.2568], ["S", "4a", 0, 0.0286, 0.6872], ["S", "4a", 0, 0.2927, 0.0143], ["S", "4a", 0, 0.3242, 0.3124], ["S", "4a", 0, 0.3489, 0.6787], ["S", "4a", 0, 0.4947, 0.9204]], "relaxed_in": "r²SCAN+rVV10", "starting_structure": "a calculated one from the Alexandria database"}, "ground_state": {"method": "r²SCAN+rVV10", "program": "dft", "energy_above_hull_meV_per_atom": 44, "band_gap_eV": 0.0, "band_gap_with_spin_orbit_eV": 0.0, "magnetic_order": "none"}, "notes_on_the_results": {"notes": ["When HSE06 is made self-consistent with spin–orbit coupling, there is still no gap.", "The remaining notes are on the crystal's structure and ground state.", "Spin–orbit coupling takes the ground state's density of states at the Fermi level from 0.04 to 0.10 per eV per atom."]}, "run_times": {"this_property": ["HSE06 single point with band energies (18 atoms, 48 k-points, bands at 4 k-points): 70 s on 32 vCPUs (Intel Xeon).", "r²SCAN+SOC single point with band energies (18 atoms, 81 k-points, with a search for the band edges over many further k-points): 77 s on 16 vCPUs (Intel Xeon).", "HSE06+SOC single point with band energies (18 atoms, 48 k-points, bands at 2 k-points): 19 min on 16 vCPUs (Intel Xeon).", "r²SCAN single point (18 atoms, 24 k-points): 26 s on 4 vCPUs (Intel Xeon).", "r²SCAN single point (18 atoms, 180 k-points): 26 s on 16 vCPUs (Intel Xeon).", "r²SCAN single point with band energies (18 atoms, 120 k-points, bands at 118 k-points): 68 s on 16 vCPUs (Intel Xeon).", "Together these used 6.5 vCPU-hours."]}}